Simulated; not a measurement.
{"fragment": "Ni(NO)", "formula": "NiNO", "face": "NiSi(010)", "about": "Part of a network of reactions for the thermal atomic layer deposition of NiSi on itself. The slab was cut from the crystal at rev-vdW-DF2's lattice (a = 5.156, b = 3.364, c = 5.600 Å), and is 6.7 Å thick, with its lowest 40% of atoms held and Ni and Si outermost. In rev-vdW-DF2 its surface energy is 16% above that of the lowest face that was tried, (111), at chemical potentials midway between those of the film's equilibria with its two neighbouring solids. In rev-vdW-DF2's tests of this slab with Cl, CO and an adatom, a finer k-mesh than the energies' moved an energy of adsorption by up to 0.01 eV (0.9%), a wider cell (where the site was the same) by 0.05 eV (3.9%), and more held layers by 0.03 eV (2.3%), where the percentages are of those energies' mean size. Large adsorbates in the wide cell also shift the top atoms sideways, by up to 0.5 Å, which those tests don't cover. ", "method": "Plane-wave PAW DFT. rev-vdW-DF2 made the structures and vibrations, from starts that learned potentials proposed, and r²SCAN+rVV10, optB88-vdW and RPBE are single points on those structures. optB88-vdW is close kin to rev-vdW-DF2, so their agreement shows little, and RPBE has no dispersion, so it binds large fragments too weakly. A star marks what is adsorbed. Each fragment is alone in its cell on a clean face, where a film that grows is crowded and rough. Energies are electronic, with no zero-point energy unless they say so. The slab is Ni40Si40, with its lowest 32 atoms held, in a cell of 1.16 nm² by 22.5 Å, with a dipole correction. Its k-mesh is 2×2 shifted for structures and 3×3 shifted for energies, which are extrapolated from a Gaussian smearing of 0.2 eV. Each energy had a search for lower electronic states. rev-vdW-DF2's also tested for a magnet, and the other methods have spin only where it found one. Free molecules and solids were relaxed in rev-vdW-DF2 too, in cells and meshes of their own, and each method has one cutoff for them and the slab. Atoms count as bonded within 1.22 times the sum of their covalent radii plus 0.1 Å, and hollows of different stacking aren't told apart. Wavenumbers are with the slab held still, so by the reduced mass the stretch of a bond to one of its atoms is too low, by up to about half where that atom is much the lighter.", "search": "The learned potential PET-MAD relaxed 112 starts, which were made by docking it at random sites. It then tried 64 changes to the lowest. Another learned potential relaxed 144 more starts. DFT relaxed 5 of the proposed structures.", "known_errors": ["Against 9 binding energies of H, O and small molecules on Ru, Rh and Ir, derived from measurements, the mean absolute error was 0.33 eV (29% of the mean size) in rev-vdW-DF2, 0.49 (43%) in r²SCAN+rVV10, 0.33 (29%) in optB88-vdW and 0.29 (25%) in RPBE. In rev-vdW-DF2, all of them were too strong. RPBE's error is mostly that of NH₃ and two alkanes, which it binds too weakly or not at all. In rev-vdW-DF2, 7 differences between them of over 0.2 eV (0.61 on average) were 25% off, and 100% had the right sign. So rev-vdW-DF2 missed our pass mark (0.2 eV and 25%, with differences under 50% off and 85% right in sign). Trends between faces are barely tested. No measured case had a halogen, a precursor or a large ligand, or was on Mo or a compound.", "In all 26 whole reactions that were checked against tabulated enthalpies (of metal halides, carbonyls and RuO₄), all four methods put the way from the gaseous precursor to the film too far uphill, by a mean 1.6 to 1.9 eV a molecule (47% to 57% of the mean size). Their spread doesn't show this error, and how it's shared among the steps is unknown.", "A random 75 early fragments were searched again, about three times as hard and from another seed. In rev-vdW-DF2 that found a state over 0.1 eV lower (3% of a mean formation energy) in 6 of them, by at most 0.8 eV. The larger ones among them had had about 50 to 65 starts on PET-MAD, where later ones have 112."], "first_starts_that_became_something_else_on_PET-MAD": {"NiN* + O*": 2}, "formation_energy_eV": {"reaction": "Ni(solid) + NH3(g) + H2O(g) → Ni(NO)* + 2.5 H2(g)", "rev-vdW-DF2": 1.68, "r²SCAN+rVV10": 1.8, "optB88-vdW": 1.6, "RPBE": 2.24, "range": "0.64 eV, 35% of their mean size (0.20 eV without RPBE)", "signs": "agree"}, "in_rev-vdW-DF2": {"bonded": "Ni to 4 Ni and 3 Si; N to 1 Si; O to 1 Si", "bonds_to_the_slab_Å": {"Ni1–Si(s)": [2.2, 2.33, 2.37], "Ni1–Ni(s)": [2.36, 2.57, 2.63, 2.66], "N2–Si(s)": [1.76], "O3–Si(s)": [1.72]}, "own_bonds_Å": {"Ni1–N2": 1.88, "N2–O3": 1.46}, "bader_charge_e": -1.88, "bader_charges_e": {"Ni1": -0.04, "N2": -0.9, "O3": -0.94}, "work_function_eV": {"clean": 5.01, "with_it": 5.34}, "d_band_centre_of_the_bonded_atoms_when_clean_eV": -2.02, "largest_move_of_a_slab_atom_Å": 0.37, "poses_and_their_eV_above_it_on_the_structures_mesh": [["Ni to 4 Ni and 3 Si; N to 1 Si; O to 1 Si", 0.0], ["Ni to 4 Ni and 3 Si; N to 1 Ni and 1 Si; O to 1 Si", 0.12], ["Ni to 4 Ni and 3 Si; N to 1 Ni", 0.14], ["Ni to 4 Ni and 4 Si; N to 1 Si; O to 1 Si", 0.14], ["Ni to 3 Ni and 3 Si; N to 1 Ni and 2 Si; O to 1 Si", 0.3]], "structure_Å": "Ni1 0.00 0.00 0.48; N2 -1.12 -1.21 1.39; O3 -0.78 -2.63 1.50; Si(s) 0.94 0.13 -1.64; Ni(s) -0.68 -1.49 -1.61; Ni(s) -1.30 1.06 -1.55; Si(s) 0.08 2.16 0.07; Si(s) -2.25 -0.66 0.16; Ni(s) 1.85 -1.38 -0.02; Ni(s) 2.25 1.10 -0.11; Si(s) 0.15 -2.94 0.10"}, "run_times": ["a search for a fragment's poses with the learned potential PET-MAD (83 atoms): 496 s on 16 vCPUs (AMD EPYC).", "relaxations with a learned potential, and not DFT (83 atoms): 24 s on one shared H100.", "rev-vdW-DF2 relaxation of a slab, 6 runs (80 to 83 atoms): 40 to 321 s each on 16 vCPUs (AMD EPYC, Intel Xeon).", "rev-vdW-DF2 single point on a slab, with a search for lower electronic states, 3 runs (80 to 83 atoms): 25 to 319 s each on 16 vCPUs (AMD EPYC, Intel Xeon).", "r²SCAN+rVV10 single point on a slab, with a search for lower electronic states, 2 runs (80 to 83 atoms): 138 to 243 s each on 16 vCPUs (AMD EPYC, Intel Xeon).", "optB88-vdW single point on a slab, with a search for lower electronic states, 2 runs (80 to 83 atoms): 48 to 117 s each on 16 vCPUs (Intel Xeon).", "RPBE single point on a slab, with a search for lower electronic states, 2 runs (80 to 83 atoms): 28 to 34 s each on 16 vCPUs (AMD EPYC).", "rev-vdW-DF2 force constants of an adsorbate by finite differences in the DFT code (83 atoms): 830 s on 16 vCPUs (Intel Xeon)."]}